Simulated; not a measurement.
{"formula": "Ag5TeO5", "space_group": "C2/m", "property": "Bader charges", "method": {"name": "r²SCAN, with Bader's analysis of the density", "program": "our DFT code", "known_error": "In our tests on over 100 crystals, our DFT code's and VASP's mean charges of an element differed by 0.01 e in the median, and by about 0.3 e at most, in perchlorates, where our DFT code's match a calculation with all the electrons."}, "notes": ["Sites are numbered by element in the order of the structure's list, and are given only where an element's atoms differ by 0.05 e or more.", "A Bader charge is not an oxidation state: in a salt it's usually smaller, and in an alloy it also counts how the atoms share the space.", "Our own script averages the atoms' charges, and gives any maximum of the density on a bond between two like atoms of a non-metal or metalloid to those atoms.", "Electrons between the atoms, as in an electride, count as an atom's unless the density has a maximum there.", "The values leave out spin–orbit coupling."], "values": {"mean_charges_e": {"Ag": 0.5, "Te": 3.42, "O": -1.18}, "charges_of_unlike_sites_e": {"Ag1": 0.57, "Ag2": 0.57, "Ag3": 0.39, "O1": -1.31, "O2": -1.14, "O3": -1.15}, "mean_basin_volumes_Å3": {"Ag": 19.1, "Te": 8.5, "O": 11.9}}, "structure": {"cell": {"a": 12.64, "b": 3.85, "c": 6.871, "beta": 102.19}, "sites": [["Ag", "2a", 0, 0, 0], ["Ag", "4i", 0.3048, 0, 0.6872], ["Ag", "4i", 0.3176, 0, 0.1111], ["Te", "2c", 0, 0, 0.5], ["O", "2d", 0, 0.5, 0.5], ["O", "4i", 0.0918, 0, 0.3059], ["O", "4i", 0.1254, 0, 0.7138]], "relaxed_in": "r²SCAN", "starting_structure": "a calculated one from the Alexandria database"}, "ground_state": {"method": "r²SCAN", "program": "our DFT code", "energy_above_hull_meV_per_atom": 62, "magnetic_order": "none"}, "run_times": {"this_property": ["Our DFT code, r²SCAN single point with Bader charges (11 atoms, 588 k-points): 11 s on 16 vCPUs (AMD EPYC)."]}}